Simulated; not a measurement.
{"formula": "MgPd4Sn3", "space_group": "I4/mmm", "property": "plasma frequency and Fermi velocity", "method": {"name": "r²SCAN", "program": "The DFT code and BoltzTraP2 26.3.1", "known_error": "In our tests on 28 metals, its plasma frequencies missed the measured ones by 13% in the median and were mostly too high, most of all in the magnets Fe and FeSn, at 1.7 and 2.6 times the measured."}, "notes": ["BoltzTraP2 interpolated the bands from 2326 irreducible k-points. The sums over the Fermi surface are at 300 K, without spin–orbit coupling. The plasma frequency is Drude's, unscreened. All electrons are taken to have one mean free path λ, which isn't calculated. Correlations that make electrons heavier are left out."], "structure": {"cell": {"a": 4.626, "c": 13.143}, "sites": [["Mg", "2a", 0, 0, 0], ["Pd", "8g", 0, 0.5, 0.1187], ["Sn", "2b", 0, 0, 0.5], ["Sn", "4e", 0, 0, 0.2457]], "relaxed_in": "r²SCAN", "starting_structure": "a calculated one from the Alexandria database"}, "values": {"plasma_frequency_eV": 6.1, "rms_fermi_velocity_1e5_m_per_s": 8.89, "resistivity_times_mean_free_path_1e-16_ohm_m2": 12.2, "lowest_plasma_frequency_eV": 5.26, "highest_plasma_frequency_eV": 6.48, "resistivity_times_mean_free_path_along_best_axis_1e-16_ohm_m2": 10.9, "resistivity_times_mean_free_path_along_worst_axis_1e-16_ohm_m2": 15.9}, "ground_state": {"method": "r²SCAN", "program": "dft", "energy_above_hull_meV_per_atom": 93, "magnetic_order": "none"}, "notes_on_the_results": {"notes": ["The plasma frequency is 6.48 eV in the ab plane and 5.26 along c, with a root mean square of 6.10. On their own k-mesh, these sums have 0.32 states per eV and atom at the Fermi level.", "The resistivity times λ is 10.9 × 10⁻¹⁶ Ω m² in the ab plane and 15.9 along c, with a harmonic mean of 12.2."]}, "run_times": {"this_property": ["r²SCAN single point with band energies, 2 runs (8 atoms, 288 k-points): 10 s (bands at 60 k-points) and 12 s (bands at 153 k-points) on 4 vCPUs (AMD EPYC).", "r²SCAN single point with band energies, 8 runs (8 atoms, 288 k-points): from 11 s (bands at 320 k-points) to 17 s (bands at 1,163 k-points) on 16 vCPUs, summing to 1.9 min.", "BoltzTraP2, band interpolation and Boltzmann transport, 5 runs (8 atoms, 5 bands): from 11 s (60 irreducible k-points) to 50 s (2,326 irreducible k-points) on 4 vCPUs (AMD EPYC), summing to 1.7 min.", "Together these used 39 vCPU-minutes."]}}